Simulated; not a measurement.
{"formula": "Cd4Te3Se", "space_group": "Pmm2", "property": "point defect", "of": {"defect": "In on Cd's site", "site": ["Cd", "1a", 0, 0, 0]}, "method": {"name": "r²SCAN+rVV10 supercell at one k-point, searched from several starting structures in PBEsol, corrected for its size, and set against HSE06's band edges", "program": "VASP 6.6.1, with our DFT code for the band edges and the permittivity, and pydefect 0.10.1 for the correction", "known_error": "Twenty donors' levels were 0.15 eV from measured ones on average, but the seven deeper than 0.1 eV were 0.4 off and the worst 1.4; formation energies were 0.5 eV off for Schottky and Frenkel pairs, nearly all in halides, and a like calculation of neutral oxygen vacancies was 0.8 eV off."}, "notes": ["Only the nearest neighbours are listed, so longer bonds may be left out.", "The remaining notes are on the crystal's structure and ground state.", "Without spin–orbit coupling, a narrow gap in r²SCAN+rVV10 of a compound of Sb, Te, Hg or Tl can be too wide as well as too narrow.", "With spin–orbit coupling a gap in r²SCAN+rVV10 is usually too narrow, so it needn't be nearer the real one than the gap without."], "caution": "Some of these results are doubtful; see the notes after them.", "values": {"host_band_gap_eV": 1.39, "stable_charges": [1, 0], "transition_levels": [{"charges": "+1/0", "above_valence_band_eV": 1.38, "below_conduction_band_eV": 0.01, "kind": "shallow donor"}], "formation_energy_with_fermi_level_at_valence_band_top_eV": {"+1": -0.84, "0": 0.55}, "formation_energy_with_fermi_level_in_mid_gap_eV": -0.14, "growth_for_these_energies": {"favours_the_defect": "most", "chemical_potentials_from_elements_at_0_K_eV": {"In": 0.0, "Cd": -0.14}, "in_equilibrium_with": ["the phases into which the crystal would decompose, in its place", "solid CdSe from the Materials Project", "solid InSe from the Materials Project"]}}, "structure": {"cell": {"a": 4.538, "b": 9.084, "c": 6.394}, "sites": [["Cd", "1a", 0, 0, 0], ["Cd", "1b", 0, 0.5, 0.0353], ["Cd", "2h", 0.5, 0.2618, 0.5], ["Te", "1c", 0.5, 0, 0.2603], ["Te", "2g", 0, 0.2581, 0.7595], ["Se", "1d", 0.5, 0.5, 0.2581]], "relaxed_in": "r²SCAN+rVV10", "starting_structure": "a calculated one from the Materials Project"}, "ground_state": {"method": "r²SCAN+rVV10", "program": "our DFT code", "energy_above_hull_meV_per_atom": 8, "magnetic_order": "none"}, "notes_on_the_results": {"notes": ["Charges from +1 to −1 were calculated, in a supercell of 48 atoms whose images lie 11.1 Å apart. There, at one mean-value k-point, away from Γ, VASP relaxed twelve defect structures with PBEsol, and then, with r²SCAN+rVV10, the best at each charge that the defect held. A relaxation stops, often at its first step in the second functional, once it is predicted to gain under 4 meV more in the first or 8 meV in the second, and that gain is counted. One that runs out of steps may have up to 50 meV left. The size correction (after Kumagai and Oba) uses a static permittivity of 10.4 to 10.5 by axis. Of three sites it is on the one that is lowest at a charge of +1, by 0.03 and 0.06 eV in PBEsol. Its other charges were started only there, and on another site its levels may differ.", "Aligned by the mean electrostatic potential, HSE06's valence-band top lies 0.22 eV below r²SCAN+rVV10's, and its conduction-band bottom 0.20 eV above r²SCAN+rVV10's, whose gap is 0.97 eV with the supercell's settings. These values leave out spin–orbit coupling, which narrows the ground state's gap by 0.21 eV. Unless it is said below, a deep level stays put while those edges move, so its depth changes by that edge's shift.", "The level (+1/0) is shallow: no deeper state of its electron was found by a search that began in PBEsol, and a hydrogen-like model with a calculated band mass of 0.11 free-electron masses binds it by roughly 0.013 eV.", "At a charge of +1, it has 4 Te at 2.79 Å, where Cd had 4 Te at 2.81 Å.", "These energies put the crystal 8 meV per atom above its competing phases of other formulas, which is within the functional's error, so it is taken as level with them, which narrows the chemical potentials' range or fixes them.", "With the Fermi level at the valence-band top, the formation energy is 3.13 eV at a charge of −1. By these runs that charge is never stable, and in a larger cell the defect may not keep it.", "With the Fermi level less than 0.84 eV above the valence-band top its energy is below zero, so it would form until it had pushed the Fermi level back."]}, "run_times": {"this_property": ["Our DFT code, r²SCAN single point, 2 runs (8 atoms): 12 s (36 k-points) and 19 s (140 k-points) on 4 vCPUs.", "Our DFT code, r²SCAN single point with band energies, 3 runs (8 atoms): from 8 s (36 k-points, bands at 4 k-points) to 22 s (36 k-points, bands at 78 k-points) on 4 vCPUs, summing to 50 s.", "Our DFT code, HSE06 single point with band energies (8 atoms, 72 k-points, bands at 1 k-point): 98 s on 16 vCPUs (AMD EPYC).", "Our DFT code, r²SCAN DFPT Γ-point phonons, permittivity and Born charges with their ground state (8 atoms, 96 k-points, 350-point k-mesh for the density and further k-points of its own for the field's response): 18 min on 4 vCPUs (Intel Xeon 6975P-C).", "pydefect, finite-size charge corrections, 17 runs: 2 to 3 s each on 4 vCPUs (AMD EPYC), summing to 36 s.", "Its runs, timed or not, include those on the perfect crystal, and any on an element, but not those behind its hull of competing phases."]}}